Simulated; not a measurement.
{"formula": "NiPtGeO6", "space_group": "P-31c", "property": "electric field gradients and quadrupole couplings", "method": {"name": "r²SCAN+U (U = 2.4 eV on Ni)", "program": "our DFT code", "known_error": "In our tests on 74 crystals, none a known magnet or with a U, 83 quadrupole couplings lay typically 10% from the measured ones, but small ones can be far off, and in four salts with nearly degenerate d orbitals Fe's Mössbauer splittings were mostly 1.6 to 3 times too large."}, "notes": ["The gradients are for atoms at rest. Vzz is the tensor's principal value of largest size. A coupling is the size of eQVzz/h, for the isotope's tabulated quadrupole moment Q (Stone, IAEA, INDC(NDS)-0833, 2021).", "Spin–orbit coupling is left out, which can move the gradients at and beside Pt. In our tests it moved some heavy elements' by next to nothing, and Bi's in Bi₂Se₃ by over half.", "The gradient at Ni is less sure than the known error says. In our repeats of gradients over 0.3 × 10²¹ V/m² that passed our other checks, our DFT code's and VASP's sizes differed by over a quarter at 17 of 48 sites of Ni and 12 of 44 of Ir, against 4% of all others.", "The gradients are those of the magnetic state, whose order, uneven filling of the orbitals or slight distortion can give a site a gradient or an asymmetry that the structure's symmetry forbids. Where it makes a site's atoms differ, the largest is given. An NQR line leaves out the hyperfine field of that order, which would split it.", "The remaining notes are on the crystal's structure and ground state.", "The magnetic orders were compared without spin–orbit coupling, which is strong on Pt, and can change which is lowest.", "r²SCAN+U can choose the wrong magnetic order, or give one to a crystal that really has none."], "caution": "Some of these results are doubtful; see the notes after them.", "structure": {"cell": {"a": 5.021, "c": 8.45}, "sites": [["Ni", "2b", 0, 0, 0], ["Pt", "2c", "1/3", "2/3", 0.25], ["Ge", "2d", "2/3", "1/3", 0.25], ["O", "12i", 0.0121, 0.353, 0.6309]], "relaxed_in": "r²SCAN+U (U = 2.4 eV on Ni)", "starting_structure": "a calculated one from the Alexandria database"}, "values": {"sites": {"Ni": {"Vzz_1e21_V_per_m2": -0.8, "asymmetry": 0.0, "isotope": "61Ni", "quadrupole_coupling_size_MHz": 3.13, "highest_NQR_line_MHz": 1.56}, "Pt": {"Vzz_1e21_V_per_m2": null}, "Ge": {"Vzz_1e21_V_per_m2": 3.17, "asymmetry": 0.0, "isotope": "73Ge", "quadrupole_coupling_size_MHz": 15.0, "highest_NQR_line_MHz": 2.51}, "O": {"Vzz_1e21_V_per_m2": -6.96, "asymmetry": 0.98, "isotope": "17O", "quadrupole_coupling_size_MHz": 4.31, "highest_NQR_line_MHz": 1.14}}}, "ground_state": {"method": "r²SCAN+U", "program": "our DFT code", "energy_above_hull_meV_per_atom": 113, "magnetic_order": "ferromagnetic"}, "notes_on_the_results": {"notes": ["In 10²¹ V/m², Vzz comes out as +5.03 (asymmetry 0.00) at Pt. That isn't given as a value, since it's what is left of large parts that cancel, on which our codes have disagreed.", "By Löwdin's projections, O's p orbital along the axis of Vzz holds 1.72 electrons, and the two across it 1.59 each on average. These counts move charge from anions to cations, so they compare only between sites with like neighbours, and to about 0.03 electron. In our tests an imbalance of under 0.2 electron followed the gradient poorly.", "At Ni and Ge, a coarser mesh of k-points may change the gradient by up to a quarter, or by 0.04 × 10²¹ V/m² where it is small.", "Where the asymmetry is near 1, Vzz's sign and axis say little.", "The remaining notes are on the crystal's structure and ground state.", "The Ni ions lie on a symmetry axis and, by a rough count from the net moment, may have their d level partly filled. Uniform strains that split it led to no clearly lower state, but no run started from a Jahn–Teller distortion that alternates from ion to ion. So r²SCAN+U could have missed a gap that needs such a distortion, or an order of the orbitals or charges.", "The electrons with a U may settle in several states, and this is the lowest that a search found in this cell.", "The crystal comes out as a metal with its U, which suits insulators: a U favours moments, and an order of charges or orbitals that would open a gap can be missed."]}, "run_times": {"this_property": ["Our DFT code, r²SCAN+U single point with electric field gradients, 2 runs (18 atoms, spin-polarised): 37 s (600 k-points) and 72 s (1,296 k-points) on 16 vCPUs (AMD EPYC).", "Our DFT code, r²SCAN+U single point (18 atoms, 600 k-points, spin-polarised): 44 s on 16 vCPUs (AMD EPYC).", "Together these used 41 vCPU-minutes."]}}